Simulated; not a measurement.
{"material": "4 layers of GaSe, stacked as AbbA BccB AbbA BaaB", "series": ["4 layers of GaSe: the stacking changes"], "method": "Plane-wave PAW DFT in VASP, with static nuclei and a dipole correction, for a free-standing stack. It's relaxed in r²SCAN+rVV10 at 480 eV and 12×12 k-points, and again in each of rev-vdW-DF2, optB86b-vdW and LDA, on that method's own lattice. The lattice is the lone layer's. HSE06-D3(BJ) gives single points on the r²SCAN+rVV10 structures, at 350 eV and 6×6 k-points. Levels are generalised Kohn–Sham ones, on the mesh and the lines of symmetry, or for HSE06 on its mesh and at the main method's edges and valleys. Spin–orbit coupling is left out unless it's named, and starts with spin were tried in r²SCAN+rVV10. Each layer's type of structure is assumed, and it may never have been made in that form. The stacking is chosen, and keeps its threefold symmetry. It needn't be the lowest. The FFT grids are set by hand, so that compared runs share them, and VASP warns wherever one is under its accurate size.", "definitions": "A stacking's letters are its planes' sites from the bottom, with capitals for the anions and a space between layers. Two layers are parallel if the sites run the same way from the first plane of each to its second. The binding energy is against the layers alone on the same lattice, per area of one interface, and a spacing is between the facing planes of atoms. The potential's step is the electrostatic potential in the vacuum above less that below, and so is positive where the dipole points up. An electron's vacuum level is that much higher below than above. The polarisation is the dipole per area, which is ε₀ times the step. The moved electrons are those that cross the middle of a gap as the layers are put together.", "known_errors": ["Against measurements, r²SCAN+rVV10's mean absolute error, as a share of their mean, is 16% for the steps of BN's and four dichalcogenides' parallel stacks of 2 to 6 layers (chiefly Wang et al., arXiv:2108.07659, and Cao et al., arXiv:2407.20303; 14 values, mostly too low; 18% in changes between like cases, with 13 of 16 the right way; mark met); 0.3% for hexagonal layers' lattice constants, against their bulk crystals' (11 values, mostly too high; 2.2% in changes between like cases, with 53 of 53 the right way; mark met); 1.6% for the distances between layers' middles, against their bulk crystals' (13 values, mostly too high; 3.4% in changes between like cases, with 67 of 67 the right way; mark met). The marks are our own, and were set beforehand.", "r²SCAN+rVV10's steps are 10% off measured ones in bilayers and 20% in thicker stacks, for BN and dichalcogenides. It puts MoS₂'s above those of WS₂, MoSe₂ and WSe₂, where the one study of all four puts it lowest.", "The LDA has no long-range dispersion. Its binding energies in an early sample of bilayers differ from r²SCAN+rVV10's by 34% (144 cases, mostly below, and 50% at worst).", "Band edges and gaps weren't checked against measurements. These methods' gaps, HSE06's included, are usually under a free layer's quasiparticle gap."], "layers": [{"layer": "GaSe", "structure": "of GaSe's type", "r²SCAN+rVV10": {"own_lattice_constant_A": 3.751, "strain_percent": 0.0, "size_of_its_own_step_V": 0.0}}], "each_layer_against_the_one_below": ["parallel", "parallel", "antiparallel"], "lattice_constant_A": {"r²SCAN+rVV10": 3.751, "rev-vdW-DF2": 3.783, "optB86b-vdW": 3.773, "LDA": 3.706}, "binding_energy_meV_per_A2": {"r²SCAN+rVV10": 15.02, "LDA": 8.85}, "spacings_from_the_bottom_A": {"r²SCAN+rVV10": [3.308, 3.301, 3.331], "rev-vdW-DF2": [3.212, 3.208, 3.253], "optB86b-vdW": [3.211, 3.205, 3.242], "LDA": [3.095, 3.095, 3.144]}, "potential's_step_mV": {"r²SCAN+rVV10": -0.7, "rev-vdW-DF2": 0.3, "optB86b-vdW": -0.4, "LDA": -0.8, "HSE06-D3(BJ)": -0.7}, "methods_agree_on_its_sign": "too small to tell", "polarisation_pC_per_m": {"r²SCAN+rVV10": -0.006, "rev-vdW-DF2": 0.003, "optB86b-vdW": -0.004, "LDA": -0.007, "HSE06-D3(BJ)": -0.006}, "rise_of_the_mean_potential_at_the_atoms_from_each_layer_to_the_next_mV": {"r²SCAN+rVV10": [-11.5, 19.0, -7.9], "rev-vdW-DF2": [-13.3, 25.8, -12.7], "rev-vdW-DF2 with spin–orbit coupling": [-13.3, 25.8, -12.8], "optB86b-vdW": [-13.3, 25.5, -12.2], "LDA": [-23.1, 32.9, -11.2], "HSE06": [-7.8, 16.0, -8.6]}, "electrons_moved_up_across_each_gap_1e12_per_cm2": {"r²SCAN+rVV10": [0.62, -0.66, 0.07]}, "gap_eV": {"r²SCAN+rVV10": 1.713, "rev-vdW-DF2": 1.027, "rev-vdW-DF2 with spin–orbit coupling": 1.009, "optB86b-vdW": 1.111, "LDA": 1.195, "HSE06": 2.126}, "valence_and_conduction_edges_against_the_vacuum_above_eV": {"r²SCAN+rVV10": [-5.489, -3.776], "rev-vdW-DF2": [-5.424, -4.397], "rev-vdW-DF2 with spin–orbit coupling": [-5.401, -4.392], "optB86b-vdW": [-5.39, -4.279], "LDA": [-5.322, -4.127], "HSE06": [-5.725, -3.599]}, "their_places": {"r²SCAN+rVV10": ["0.07 of the way from Γ to K, with 15%, 37%, 35% and 13% on the layers from the bottom", "Γ, with 19%, 31%, 31% and 19% on the layers from the bottom"], "rev-vdW-DF2 with spin–orbit coupling": ["0.11 of the way from Γ to K, with 16%, 37%, 34% and 13% on the layers from the bottom", "Γ, with 21%, 29%, 29% and 21% on the layers from the bottom"], "HSE06": ["0.08 of the way from Γ to M, with 14%, 37%, 35% and 13% on the layers from the bottom", "Γ, with 19%, 31%, 31% and 19% on the layers from the bottom"]}, "r²SCAN+rVV10_structure": {"cell_A": [[3.2484, -1.8754, 0.0], [3.2484, 1.8754, 0.0], [0.0, 0.0, 43.0]], "fractional_positions": {"Se": "0.0000 0.0000 0.1632; 0.0000 0.0000 0.2739; 0.3333 0.3333 0.3509; 0.3333 0.3333 0.4615; 0.0000 0.0000 0.5383; 0.0000 0.0000 0.6489; 0.3333 0.3333 0.7264; 0.3333 0.3333 0.8370", "Ga": "0.3333 0.3333 0.1903; 0.3333 0.3333 0.2469; 0.6667 0.6667 0.3779; 0.6667 0.6667 0.4345; 0.3333 0.3333 0.5653; 0.3333 0.3333 0.6219; 0.0000 0.0000 0.7534; 0.0000 0.0000 0.8100"}}, "run_times": ["r²SCAN+rVV10 relaxation in VASP, 2 runs (4 atoms): 342 to 407 s each on 8 vCPUs (AMD EPYC).", "r²SCAN+rVV10 relaxation in VASP (16 atoms): 1,237 s on 32 vCPUs (AMD EPYC).", "r²SCAN+rVV10 relaxation in VASP (4 atoms): 218 s on 16 vCPUs (AMD EPYC).", "r²SCAN+rVV10 single point and bands in VASP (16 atoms): 531 s on 32 vCPUs (Intel Xeon).", "rev-vdW-DF2 relaxation in VASP, 2 runs (4 atoms): 113 to 240 s each on 8 vCPUs (Intel Xeon).", "rev-vdW-DF2 relaxation in VASP (16 atoms): 1,209 s on 16 vCPUs (AMD EPYC).", "rev-vdW-DF2 single point and bands in VASP (16 atoms): 411 s on 32 vCPUs (AMD EPYC).", "rev-vdW-DF2 single point and bands with spin–orbit coupling in VASP (16 atoms): 2,135 s on 32 vCPUs (Intel Xeon).", "optB86b-vdW relaxation in VASP, 2 runs (4 atoms): 100 to 213 s each on 8 vCPUs (AMD EPYC, Intel Xeon).", "optB86b-vdW relaxation in VASP (16 atoms): 1,058 s on 16 vCPUs (AMD EPYC).", "optB86b-vdW single point and bands in VASP (16 atoms): 319 s on 32 vCPUs (AMD EPYC).", "LDA relaxation in VASP, 2 runs (4 atoms): 64 to 106 s each on 8 vCPUs (AMD EPYC, Intel Xeon).", "LDA relaxation in VASP (16 atoms): 1,225 s on 16 vCPUs (AMD EPYC).", "LDA single point and bands in VASP (16 atoms): 285 s on 32 vCPUs (AMD EPYC).", "r²SCAN+rVV10 single points with spin in VASP (16 atoms): 1,169 s on 32 vCPUs (AMD EPYC).", "r²SCAN+rVV10 single points of the layers, together and alone, in VASP (16 atoms): 704 s on 32 vCPUs (AMD EPYC).", "HSE06-D3(BJ) single point in VASP (16 atoms): 2,537 s on 32 vCPUs (Intel Xeon)."]}